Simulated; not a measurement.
{"formula": "Sc3Zr3PdTe2", "space_group": "P-62m", "property": "relaxed structure and formation energy", "method": {"name": "r²SCAN", "program": "dft", "known_error": "On compounds other than oxides and halides in our tests, it missed measured formation enthalpies by 0.06 eV per atom and volumes by 1.6% on average. Its competing phases and elements may have used any of our builds. Put on one zero, their energies agreed within 0.13 meV per atom in nine of ten, but about one magnetic run in fifty ended in another state."}, "notes": ["A learned potential took the relaxation's first steps, and DFT finished it. No distortion of lower symmetry was looked for, except any that an order of spins or orbitals brings, so the crystal may be unstable against one.", "The values with spin–orbit coupling rest on a further run, with no atom moved. All the others leave it out.", "The hull is built from a list of measured and predicted phases of these elements, in the same method. Most of those were relaxed by a learned potential and then loosely by DFT, which in a few left the potential's cell as it was.", "In our tests the cohesive energies of 22 transition metals missed by 0.4 eV per atom on average, and a compound carries its elements' errors in proportion.", "The states at the Fermi level are averaged over about 0.1 eV.", "Our list of phases has no other structure of this formula, so none was compared."], "structure": {"cell": {"a": 7.839, "c": 3.661}, "sites": [["Sc", "3f", 0.2474, 0, 0], ["Zr", "3g", 0.593, 0, 0.5], ["Pd", "1b", 0, 0, 0.5], ["Te", "2c", "1/3", "2/3", 0]], "relaxed_in": "r²SCAN", "before_relaxation": {"source": "a calculated one from the Open Quantum Materials Database", "space_group": "P-62m", "cell": {"a": 7.854, "c": 3.66}, "sites": [["Sc", "3f", 0.249, 0, 0], ["Zr", "3g", 0.5932, 0, 0.5], ["Pd", "1b", 0, 0, 0.5], ["Te", "2c", "1/3", "2/3", 0]]}}, "values": {"formation_energy_eV_per_atom": -0.738, "energy_above_hull_meV_per_atom": 60, "cohesive_energy_eV_per_atom": 4.94, "band_gap_eV": 0.0, "states_at_fermi_level_per_eV_per_atom": 0.95, "unenhanced_sommerfeld_coefficient_mJ_per_K2_per_mol_of_atoms": 2.24, "density_g_per_cm3": 6.56, "volume_Å3_per_atom": 21.65, "magnetic_order": "none", "formation_energy_with_spin_orbit_eV_per_atom": -0.733, "band_gap_with_spin_orbit_eV": 0.0, "states_at_fermi_level_with_spin_orbit_per_eV_per_atom": 0.95, "dimensions_of_bonding": 3, "is_polar": false, "nearest_neighbours_Å": {"Sc–Pd": 2.67, "Zr–Te": 3.0}, "neighbours": {"Sc": "2 Pd at 2.67 Å (87° apart), 2 Te at 3.01 Å, 6 Zr (2 at 3.27 and 4 at 3.33 Å) and 4 Sc (2 at 3.36 and 2 at 3.66 Å)", "Zr": "4 Te at 3.00 Å, 1 Pd at 3.19 Å, 6 Sc (2 at 3.27 and 4 at 3.33 Å) and 2 Zr at 3.66 Å", "Pd": "6 Sc at 2.67 Å and 3 Zr at 3.19 Å", "Te": "6 Zr at 3.00 Å and 3 Sc at 3.01 Å"}, "shortest_distances_of_other_pairs_Å": {"Pd–Pd": 3.66}, "lowest_mixture_of_other_formulas": [{"formula": "ScTe", "space_group": "P6_3/mmc", "share_of_atoms": 0.444, "formation_energy_eV_per_atom": -1.342, "structure_is_from": "the Materials Project"}, {"formula": "Zr", "share_of_atoms": 0.333}, {"formula": "ScPd", "space_group": "Pm-3m", "share_of_atoms": 0.222, "formation_energy_eV_per_atom": -0.908, "structure_is_from": "the Materials Project"}], "energy_above_that_mixture_meV_per_atom": 60}, "notes_on_the_results": {"notes": ["Through its 4 Te, Zr shares edges with 6 Zr, and corners with 8 Zr (Zr–Te–Zr 133°). That count leaves out Sc and Pd.", "The formation energy is relative to hcp Sc (ferromagnetic in r²SCAN, unlike the real metal; the moments lower that metal by about 40 meV per Sc atom), ω-Zr (lower in r²SCAN than its usual form), fcc Pd (ferromagnetic in r²SCAN, unlike the real metal; the moments lower that metal by about 10 meV per Pd atom) and trigonal Te.", "No lower state came from starting with parallel or opposed spins. The first, coarse run had moments, which died in the relaxation."]}, "run_times": {"relaxation_and_ground_state": ["The learned potential PET-MAD, first guess at the structure, which DFT may not use (9 atoms): 15 s on 4 vCPUs (AMD EPYC).", "r²SCAN single point, 13 runs (9 atoms): from 16 s (360 k-points, light settings) to 91 s (250 k-points, spin-polarised, light settings) on 4 vCPUs (Intel Xeon), summing to 10 min.", "r²SCAN single point, 5 runs (spin-polarised, light settings): from 10 s (9 atoms, 250 k-points) to 1.7 min (18 atoms, 180 k-points) on 16 vCPUs, summing to 4.2 min.", "r²SCAN relaxation, 3 runs (9 atoms): from 14 s to 27 s (both of those: 250 k-points, spin-polarised, 5 steps) on 16 vCPUs, summing to 59 s.", "r²SCAN single point with band energies (9 atoms, 275 k-points, bands at 132 k-points): 19 s on 16 vCPUs (Intel Xeon).", "r²SCAN single point with density of states (9 atoms, 128 k-points, 1,024-point k-mesh for the density of states): 35 s on 4 vCPUs (Intel Xeon).", "r²SCAN+SOC single point with density of states (9 atoms, 128 k-points, 1,024-point k-mesh for the density of states): 15 s on 16 vCPUs (AMD EPYC).", "Together these used 2.3 vCPU-hours."]}}